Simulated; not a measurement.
{"formula": "SrWO4", "space_group": "P4/nbm", "property": "point defect", "of": {"defect": "interstitial Sr"}, "method": {"name": "HSE06 supercell at one k-point, with the atoms held where r²SCAN left them after a search in PBEsol, and corrected for its size", "program": "VASP 6.6.1, with our DFT code for the band gap and the permittivities, and pydefect 0.10.1 for the correction"}, "notes": ["Charges from +2 to 0 were calculated, in a supercell of 48 atoms whose images lie 9.7 Å apart. There, at one mean-value k-point, away from Γ, VASP relaxed eight defect structures with PBEsol, and then, with r²SCAN, the best at each charge that the defect held. A relaxation stops, often at its first step in the second functional, once it is predicted to gain under 4 meV more in the first or 8 meV in the second, and that gain is counted. One that runs out of steps may have up to 50 meV left. The size correction (after Kumagai and Oba) uses a static permittivity of 8.8 to 9.4 by axis.", "Only its likeliest places were calculated, so a lower one may have been missed. Only the nearest neighbours are listed, so longer bonds may be left out.", "In such a compound of W, HSE06's gap may be too wide as well as too narrow, and the levels' depths err with it.", "The remaining notes are on the crystal's structure and ground state.", "In a wide-gap oxide of Ti, V, Nb, Ta, Mo or W, the gap in r²SCAN is typically 0 to 15% below the measured edge of absorption, by our tests."], "caution": "Some of these results are doubtful; see the notes after them.", "structure": {"origin_choice": 2, "cell": {"a": 5.864, "c": 5.079}, "sites": [["Sr", "2a", 0.25, 0.25, 0], ["W", "2d", 0.75, 0.25, 0.5], ["O", "8m", 0.0825, 0.9175, 0.2777]], "relaxed_in": "r²SCAN", "starting_structure": "a guess, made by putting other elements into another crystal's structure, and relaxing or resizing it with learned potentials"}, "values": {"host_band_gap_eV": 5.34, "stable_charges": [2, 1, 0], "further_charges_may_be_stable": true, "transition_levels": [{"charges": "+2/+1", "above_valence_band_eV": 4.2, "below_conduction_band_eV": 1.14}, {"charges": "+1/0", "above_valence_band_eV": null, "below_conduction_band_eV": null}]}, "ground_state": {"method": "r²SCAN", "program": "our DFT code", "energy_above_hull_meV_per_atom": 46, "magnetic_order": "none"}, "notes_on_the_results": {"notes": ["VASP then ran HSE06 on two of the defect's structures and on the perfect cell, with the atoms held. Those are the states that were stable in r²SCAN or might become so, and the hybrid hasn't tested any other charge. The valence-band top is the perfect cell's highest level, moved by r²SCAN's step from its k-point to the true top, and the gap of 5.3 eV is HSE06's by our DFT code. These values leave out spin–orbit coupling, which narrows the ground state's gap by 0.03 eV.", "As the Fermi level rises through the gap, the defect's charge goes from +2 to +1, then 0. (+2/+1) lies 4.20 eV above the valence-band top and 1.14 eV below the conduction-band bottom. (+1/0) isn't settled: at a charge of 0, a further electron may well be held like the one before it, but this method can't show by how much. It isn't known whether the defect can turn negative.", "Counting from the valence-band top, the study from r²SCAN's energies, in the same gap, has (+2/+1) at 3.63 eV; (+1/0) not settled. That study's energy at a charge of +1 isn't plain r²SCAN's, whose self-interaction tends to spread a carrier. The trapped electron's energy is taken from its orbital, as calculated in the same structure without that carrier.", "At a charge of +2, it has 8 O at 2.46 to 2.74 Å, and one Sr atom has moved 1.9 Å away from it. At a charge of +1, with one unpaired electron and 82% of the atoms' spin on one W, it has 8 O at 2.39 to 2.81 Å, and one Sr atom has moved 1.8 Å away from it.", "With self-interaction taken out, the study in r²SCAN traps an electron 1.71 eV from the conduction-band bottom, at a charge of +1. Methods can differ by half an eV or more on such a carrier, even on one structure.", "The remaining notes are on the crystal's structure and ground state.", "The crystal's relaxation began in space group P2/c with 12 atoms in the primitive cell, and ended within 0.03 Å of the higher symmetry of space group P4/nbm.", "The crystal lies 46 meV per atom above another structure of this formula, one from the Materials Project in space group I4_1/a."], "on_the_method": {"known_error": "This sort of defect wasn't checked systematically, but donors' levels deeper than 0.1 eV were 0.3 eV from measured ones on average, and anion vacancies' 0.5 eV."}}, "run_times": {"this_property": ["Our DFT code, r²SCAN single point (12 atoms, 48 k-points): 6 s on 4 vCPUs (AMD EPYC).", "Our DFT code, HSE06 single point with band energies (12 atoms, 36 k-points, bands at 1 k-point): 20 s on 16 vCPUs (AMD EPYC).", "Our DFT code, r²SCAN single point with band energies (12 atoms, 108 k-points, bands at 4 k-points): 7 s on 4 vCPUs (AMD EPYC).", "Our DFT code, r²SCAN DFPT Γ-point phonons, permittivity and Born charges with their ground state (12 atoms, 48 k-points, further k-points of its own for the field's response): 15 s on 16 vCPUs (AMD EPYC).", "pydefect, finite-size charge corrections, 14 runs: 2 to 3 s each on 4 vCPUs (AMD EPYC), summing to 32 s.", "Its runs, timed or not, include those on the perfect crystal, and the semilocal search for the defect's structures."]}}